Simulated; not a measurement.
{"formula": "LaVO4", "space_group": "I4_1/a", "property": "effective masses", "method": {"name": "r²SCAN without spin–orbit coupling or phonons, as the bare bands' conductivity masses, averaged over each edge's carriers at 300 K", "program": "The DFT code and BoltzTraP2 26.3.1"}, "notes": ["A carrier's mass is the harmonic mean over directions.", "The distance to the next band is the least at one k-point, among the states within 0.1 eV of the edge.", "Coordinates of k are in the reciprocal axes of the conventional cell.", "The remaining notes are on the crystal's structure and ground state.", "In our tests on thirteen oxides of pentavalent V, the gap in r²SCAN was from 13% narrower than the measured one to 30% wider, and more often wider."], "caution": "Some of these results are doubtful; see the notes after them.", "structure": {"origin_choice": 2, "cell": {"a": 5.199, "c": 11.951}, "sites": [["La", "4a", 0, 0.25, 0.125], ["V", "4b", 0, 0.25, 0.625], ["O", "16f", 0.1269, 0.0022, 0.7025]], "relaxed_in": "r²SCAN", "starting_structure": "a calculated one from the Alexandria database"}, "values": {"electron_mass_mₑ": 3.5, "electron_masses_by_direction_mₑ": {"in the ab plane": 2.8, "along c": 6.3}, "electron_density_of_states_mass_mₑ": 5.2, "effective_density_of_conduction_states_at_300_K_per_cm3": 3e+20, "conduction_bottom_at": "near k = (0, 0, 0.89)", "distance_to_the_next_conduction_band_eV": 0.0, "hole_mass_mₑ": 3.1, "hole_masses_by_direction_mₑ": {"in the ab plane": 2.5, "along c": 6.4}, "hole_density_of_states_mass_mₑ": 8.4, "effective_density_of_valence_states_at_300_K_per_cm3": 6.1e+20, "valence_top_at": "Γ", "distance_to_the_next_valence_band_eV": 0.0}, "ground_state": {"method": "r²SCAN", "program": "dft", "energy_above_hull_meV_per_atom": 18, "magnetic_order": "none"}, "notes_on_the_results": {"notes": ["Two bands meet at the valence top, to within 5 meV.", "The remaining notes are on the crystal's structure and ground state.", "The crystal lies 18 meV per atom above another structure of this formula, one from the Materials Project in space group I4_1/amd.", "Another structure of this formula, a measured one (COD 2300278) in space group P2_1/c, lies 8 meV per atom below the crystal."], "on_the_method": {"known_error": "We have no test on bands as narrow as its electrons' and holes', whose masses depend strongly on the functional, and whose real carriers often hop as small polarons."}}, "run_times": {"this_property": ["r²SCAN single point with band energies, 2 runs (12 atoms, 75 k-points): 6 s (bands at 1 k-point) and 13 s (bands at 67 k-points) on 4 vCPUs (AMD EPYC).", "r²SCAN single point with band energies, 4 runs (12 atoms, 75 k-points): from 10 s (bands at 265 k-points) to 16 s (bands at 295 k-points) on 16 vCPUs (AMD EPYC), summing to 50 s.", "BoltzTraP2, band interpolation and Boltzmann transport (12 atoms, 8 bands, 587 irreducible k-points): 10 s on 4 vCPUs (AMD EPYC).", "Together these used 15 vCPU-minutes."]}}